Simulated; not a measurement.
{"formula": "Ba2ZnUTe5", "space_group": "Cmc2_1", "property": "magnetic ground state among collinear orders", "method": {"name": "r²SCAN+rVV10", "program": "dft", "known_error": "On compounds of Ce, Yb and the actinides in our tests, it told rightly whether a magnet has a net moment or is an antiferromagnet in 29 of 41, and gave moments to 30 of 43 that have no magnetic order. Its competing phases and elements may have used any of our builds. Put on one zero, their energies agreed within 0.13 meV per atom in nine of ten, but about one magnetic run in fifty ended in another state."}, "notes": ["The moments are spins alone, and a site's is that within a sphere whose radius is about 0.4 of its atom's shortest bond.", "A label such as Te1 counts that element's sites, in the structure's order.", "The values with spin–orbit coupling rest on a further run, with no atom moved and the spins started along c. All the others leave it out. A small change in an actinide's spin doesn't show that the coupling matters little.", "A partly filled 5f shell has several states in r²SCAN, and a calculation can end in one that is up to 0.1 eV per atom above the lowest, with another gap and another ranking of the magnetic orders.", "The moments on uranium are the spins alone, without the orbital moment, which opposes the spin and is usually as large or larger. The real moments on uranium, and their order, may be quite different, or they may vanish."], "caution": "Some of these results are doubtful; see the notes after them.", "structure": {"cell": {"a": 4.553, "b": 19.795, "c": 14.075}, "sites": [["Ba", "4a", 0, 0.1172, 0], ["Ba", "4a", 0, 0.1217, 0.3658], ["Zn", "4a", 0, 0.4395, 0.2622], ["U", "4a", 0, 0.1984, 0.6725], ["Te", "4a", 0, 0.045, 0.659], ["Te", "4a", 0, 0.2979, 0.026], ["Te", "4a", 0, 0.3062, 0.3243], ["Te", "4a", 0, 0.3503, 0.6817], ["Te", "4a", 0, 0.5007, 0.424]], "relaxed_in": "r²SCAN+rVV10", "starting_structure": "a calculated one from the Alexandria database"}, "values": {"magnetic_order": "antiferromagnetic", "kind_of_order_is_decided_in_this_method": true, "net_moment_μB_per_formula_unit": 0.0, "site_moments_μB": {"U": [2.18, -2.18], "Te1": [0.05, -0.05], "Te2": [0.06, -0.06], "Te3": [0.04, -0.04], "Te4": [0.06, -0.06]}, "with_spin_orbit": {"sizes_of_spin_moments_μB": {"U": 2.02}}, "without_it_on_the_same_k_points": {"sizes_of_spin_moments_μB": {"U": 2.18}}, "list_of_orders": [{"order": "the ground state's order (spins opposed in none of the U–U pairs at 4.55 Å, none at 7.67 Å and all at 10.16 Å)", "energy_meV_per_magnetic_atom": -3.1}, {"order": "spins opposed in none of the U–U pairs at 4.55 Å, half at 7.67 Å and none at 10.16 Å", "energy_meV_per_magnetic_atom": -0.5}, {"order": "parallel spins", "energy_meV_per_magnetic_atom": 0}, {"order": "spins opposed in none of the U–U pairs at 4.55 Å, half at 7.67 Å and all at 10.16 Å", "energy_meV_per_magnetic_atom": 3.9}, {"order": "spins opposed in all of the U–U pairs at 4.55 Å, half at 7.67 Å and half at 10.16 Å", "energy_meV_per_magnetic_atom": 4.2}]}, "ground_state": {"method": "r²SCAN+rVV10", "program": "dft", "energy_above_hull_meV_per_atom": 4}, "notes_on_the_results": {"notes": ["By their coarse meshes of k-points, the list's energies can be several meV off.", "Spins are parallel out to 10.02 Å, and opposed in all of the U–U pairs at 10.16 Å and in all at 10.55 Å. The spins form (010) layers 2.0 to 7.9 Å apart, two up and two down.", "This is the lowest state found from eight collinear starts. The list's distances and energies, per U, are from rougher runs with fewer k-points, on the structure relaxed from parallel spins. With the full k-points, and relaxed only where that promised a gain, this state lies 3.1 meV per U below parallel spins. Relaxing this order promised next to no gain, so its structure is the one to which the parallel start relaxed. The list leaves out further states, from +11.6 up. In the list, the state at +3.9 is a metal.", "The ground state's band edges weren't searched for again with spin–orbit coupling, so its gap with that may be too wide.", "In r²SCAN+rVV10, a gap as narrow as this crystal's is often half the real one, or less."]}}